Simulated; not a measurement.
{"formula": "ThCN", "space_group": "C2/m", "property": "band gap", "method": {"name": "HSE06, without phonons or spin–orbit coupling, but for the values that name the coupling", "program": "dft", "known_error": "In our tests on 150 semiconductors to which it gave 1 to 4 eV, HSE06 missed the measured gap by 0.3 eV on average, and was up to about 1 eV too narrow in ionic ones."}, "notes": ["HSE06's band edges were sought on its k-mesh, at points where the ground state's bands lie at or near their edges, and where its own levels pointed to a narrower gap. So a place that symmetry doesn't fix is usually taken from those bands, and is only rough.", "The change that spin–orbit coupling makes to the gap is from HSE06 made self-consistent with it.", "In our tests on 16 gaps under 4 eV, HSE06 with the coupling was 0.2 eV narrower than measured on average, and it can be 1 eV narrower in an ionic crystal.", "Coordinates of k are in the reciprocal axes of the conventional cell."], "structure": {"cell": {"a": 7.004, "b": 3.966, "c": 7.352, "beta": 94.67}, "sites": [["Th", "4i", 0.1811, 0, 0.1997], ["C", "4i", 0.4647, 0, 0.5756], ["N", "4i", 0.1543, 0, 0.8774]], "relaxed_in": "r²SCAN", "starting_structure": "a calculated one from the Materials Project"}, "values": {"band_gap_eV": 2.39, "gap_type": "indirect", "valence_top_at": "near k = (0, 0.65, 0)", "conduction_bottom_at": "near k = (0, 0, 0.33)", "least_direct_gap_eV": 2.91, "least_direct_gap_at": "zone-boundary point k = (0, 0, 0.5)", "band_gap_with_spin_orbit_eV": 2.3, "least_direct_gap_with_spin_orbit_eV": 2.91}, "ground_state": {"method": "r²SCAN", "program": "dft", "energy_above_hull_meV_per_atom": 30, "band_gap_eV": 1.64, "band_gap_with_spin_orbit_eV": 1.56, "magnetic_order": "none"}, "run_times": {"this_property": ["HSE06 single point with band energies, 2 runs (6 atoms): 10 s (50 k-points, bands at 2 k-points) and 15 s (108 k-points, bands at 4 k-points) on 16 vCPUs (AMD EPYC).", "HSE06+SOC single point with band energies (6 atoms, 50 k-points, bands at 2 k-points): 34 s on 16 vCPUs (AMD EPYC).", "Together these used 16 vCPU-minutes."]}}